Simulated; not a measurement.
{"formula": "Ca2RhPdP2", "space_group": "Pmc2_1", "property": "orbital make-up of the electronic states", "method": {"name": "r²SCAN, with Löwdin's projections of the states", "program": "our DFT code", "known_error": "In our tests on 61 crystals, our DFT code and VASP agreed within 0.05 eV on a centre and 1 point on a share nine times in ten, but another choice of orbitals often changes a share by 10 to 60% of itself, and typically moves a centre by 0.1 eV, or by 0.3 for an early metal's d and 0.7 for a metal's p."}, "notes": ["Our DFT code projects the states on free atoms' orbitals, made orthogonal by Löwdin's method, and our own script averages over energy, so counts and shares are approximate.", "A shell's centre is the mean energy of the middle 80% of its filled states, over all its element's atoms, and its marks are the means around their 10% and 90% points. Its count includes its share of the bonds, so a formally empty shell has one too.", "Energies are from the Fermi level, and states are counted down to −12 eV, or −17 for P 3p. A shell may have gaps between its marks, so its centre is a mean and needn't be a level. Weight in a distant band can pull a mark far out, and the centre too.", "Densities of states are of both spins, and are converged to about 5%, except beside narrow peaks and in dips. Those at the Fermi level are averaged over about 0.1 eV, so beside a steep edge they take in its tail.", "The rest of the states lies in shells that aren't named, such as most elements' outer s, or in no orbital, as between the atoms. Most metals' empty p shells aren't projected on, so their neighbours' counts and shares take in part of that weight.", "The empty d shell of Ca is projected on for the shares, and not for the counts.", "The d shell of Ca is wide enough to take in part of the neighbours' states, so its weight at the Fermi level can be too high."], "values": {"filled_shells": {"Rh 4d": {"electrons_per_atom": 8.5, "centre_eV": -2.7, "lower_mark_eV": -5.1, "upper_mark_eV": -0.9}, "Pd 4d": {"electrons_per_atom": 9.4, "centre_eV": -3.31, "lower_mark_eV": -4.9, "upper_mark_eV": -1.8}, "P 3p": {"electrons_per_atom": 4.1, "centre_eV": -3.2, "lower_mark_eV": -5.3, "upper_mark_eV": -0.6}}, "states_at_the_fermi_level_per_eV_per_atom": 0.44, "mean_states_per_eV_per_atom_in_ranges_from_the_fermi_level": {"−1.5 to 0 eV": 0.59, "−0.3 to 0 eV": 0.46, "0 to 0.3 eV": 0.37, "0 to 1.5 eV": 0.28}, "shares_at_the_fermi_level_percent": {"P 3p": 38, "Rh 4d": 31, "Ca 3d": 15, "Pd 4d": 7, "the rest": 8}, "states_at_the_fermi_level_per_eV_per_atom_of_its_element": {"Ca 3d": 0.2, "Rh 4d": 0.82, "Pd 4d": 0.2, "P 3p": 0.5}}, "structure": {"cell": {"a": 4.26, "b": 8.23, "c": 6.681}, "sites": [["Ca", "2a", 0, 0.0922, 0], ["Ca", "2a", 0, 0.371, 0.4358], ["Rh", "2b", 0.5, 0.349, 0.0683], ["Pd", "2b", 0.5, 0.1543, 0.6849], ["P", "2b", 0.5, 0.1276, 0.3112], ["P", "2b", 0.5, 0.425, 0.7505]], "relaxed_in": "r²SCAN", "starting_structure": "a calculated one, made by putting other elements into a structure from the Materials Project or the Crystallography Open Database and relaxing it with the learned potential PET-OMat"}, "ground_state": {"method": "r²SCAN", "program": "our DFT code", "energy_above_hull_meV_per_atom": 10, "magnetic_order": "none"}, "notes_on_the_results": {"notes": ["Within 1.5 eV of the Fermi level the density of states, per eV and atom and averaged over about 0.1 eV, is highest (0.80) at −1.30 eV. Within 1.5 eV of the Fermi level it is lowest (0.055) at +0.80 eV."]}, "run_times": {"this_property": ["Our DFT code, r²SCAN single point with density of states, 2 runs (12 atoms, 240 k-points, 1,280-point k-mesh for the density of states): 67 to 73 s each on 16 vCPUs (AMD EPYC).", "Of these, the runs added for the analysis of the shells (methods run: r²SCAN) used 18 vCPU-minutes.", "Of these, the runs added for the analysis of the Fermi level (methods run: r²SCAN) used 19 vCPU-minutes.", "A calculation may also rest on runs that weren't added for it."]}}